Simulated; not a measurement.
{"formula": "NaTl3VCl6", "space_group": "R-3m", "property": "refractive index and optical absorption", "method": {"name": "r²SCAN+U+rVV10 by independent particles, moved to HSE06's gap, without excitons, local fields, phonons or spin–orbit coupling", "program": "dft", "known_error": "We have no test on magnets, and in our tests on 54 other crystals with direct gaps over 1.2 eV, it missed the refractive index measured below the gap by 3% on average."}, "notes": ["In a magnet one shift for all transitions is crude, and those within an ion's own shell, which colour many such crystals, are missing. If p, d or f levels of Tl form a band edge, spin–orbit coupling mixes them, which can brighten a weak or forbidden transition, though not one that parity forbids, and can shrink the spread between polarisations.", "Spin–orbit coupling, which is left out, narrows the band gap by an estimated 0.28 eV, and may move the onsets by as much.", "The onsets share the error of HSE06's gap. In our tests on 44 magnetic insulators of 3d metals, HSE06 missed the measured gap, mostly an edge of absorption, by 0.7 eV on average, and was usually too wide.", "The remaining notes are on the crystal's structure and ground state.", "In our tests on five chlorides and bromides, the gap in r²SCAN with a U was up to 1.5 eV too narrow.", "With spin–orbit coupling a gap in r²SCAN+U+rVV10 is usually too narrow, so it needn't be nearer the real one than the gap without.", "r²SCAN+U+rVV10 can choose the wrong magnetic order, or give one to a crystal that really has none."], "structure": {"cell": {"a": 12.818, "c": 6.722}, "sites": [["Na", "3a", 0, 0, 0], ["Tl", "9e", 0.5, 0, 0], ["V", "3b", 0, 0, 0.5], ["Cl", "18h", 0.091, 0.909, 0.7241]], "relaxed_in": "r²SCAN+U+rVV10 (U = 1 eV on V)", "starting_structure": "a calculated one, made by putting other elements into a structure from the Materials Project or the Crystallography Open Database and relaxing it with the learned potential PET-OMat"}, "values": {"refractive_index_at_long_wavelengths": 1.89, "electronic_permittivity": 3.57, "refractive_index_at_589_nm": 1.94, "refractive_index_at_589_nm_by_polarisation": {"across c": 1.97, "along c": 1.89}, "birefringence_at_long_wavelengths": 0.059, "birefringence_at_589_nm": 0.073, "abbe_number": null, "onset_of_direct_absorption_at_1_per_μm_eV": 3.24, "onset_above_band_gap_eV": 0.54, "onset_of_direct_absorption_at_10_per_μm_eV": 5.41, "direct_absorption_at_589_nm_per_μm": 0, "efficiency_of_an_ideal_solar_cell_0.5_μm_thick_by_direct_absorption_percent": 2.7}, "ground_state": {"method": "r²SCAN+U+rVV10", "program": "dft", "energy_above_hull_meV_per_atom": 68, "magnetic_order": "antiferromagnetic"}, "notes_on_the_results": {"notes": ["Every transition is moved up by 0.78 eV, which makes the least direct gap 2.70 eV, as in HSE06. That is also its band gap.", "The transition across r²SCAN+U+rVV10's least direct gap is forbidden or nearly so: its Kane energy 2|p|²/m is under 0.01 eV. The first transition at that point whose mean Kane energy is 1 eV or more lies 1.39 eV higher.", "Direct absorption that is under 1 per μm, but can still matter in a thick piece, begins at the least direct gap of 2.70 eV.", "Some polarisation reaches 1 per μm at 3.20 eV, and at 4.00 eV all of them do, a spread of 0.80 eV. By axis, it is first reached at 3.20 eV across c and 4.00 eV along c. In between, the strongest absorption falls back to 1.0 per μm, at 3.86 eV.", "Up to 10 eV, the mean ε₂, smoothed by 0.1 eV, has a peak of 6.2 at 7.1 eV.", "The mean index rises by 0.0431 from 656 to 486 nm, for an Abbe number of 21.9, which doesn't count, since the crystal absorbs at or near those wavelengths.", "Sunlight (AM1.5G) offers 4.0 mA/cm² above the band gap of 2.70 eV, of which a film 500 nm thick on a mirror, with no reflection at its front, absorbs 1.3. With only the radiative loss of a perfect absorber with that gap, a film's efficiency would be 2.7%."]}, "run_times": {"this_property": ["HSE06 single point with band energies (22 atoms, 3×3×3 k-mesh, bands at 3 k-points, spin-polarised): 74 s on 32 vCPUs (Intel Xeon).", "r²SCAN+U+rVV10 single point with independent-particle optics (22 atoms, 80 k-points, 226 bands, k·p interpolation between the k-points, spin-polarised): 1.9 min on 16 vCPUs (Intel Xeon).", "r²SCAN+U+rVV10 single point with independent-particle optics (22 atoms, 80 k-points, 1 k-point for the optics, 51 empty bands, spin-polarised): 40 s on 16 vCPUs (Intel Xeon).", "Together these used 81 vCPU-minutes."]}}